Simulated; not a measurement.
{"formula": "SrAgZn", "space_group": "Imm2", "property": "Bader charges", "method": {"name": "r²SCAN, with Bader's analysis of the density", "program": "our DFT code", "known_error": "In our tests on over 100 crystals, our DFT code's and VASP's mean charges of an element differed by 0.01 e in the median, and by about 0.3 e at most, in perchlorates, where our DFT code's match a calculation with all the electrons."}, "notes": ["A Bader charge is not an oxidation state: in a salt it's usually smaller, and in an alloy it also counts how the atoms share the space.", "Our own script averages the atoms' charges, and gives any maximum of the density on a bond between two like atoms of a non-metal or metalloid to those atoms.", "Electrons between the atoms, as in an electride, count as an atom's unless the density has a maximum there."], "structure": {"cell": {"a": 4.69, "b": 7.884, "c": 7.992}, "sites": [["Sr", "2a", 0, 0, 0], ["Sr", "2b", 0, 0.5, 0.0918], ["Ag", "4d", 0, 0.1989, 0.3838], ["Zn", "4d", 0, 0.3164, 0.7134]], "relaxed_in": "r²SCAN", "starting_structure": "a calculated one from the Open Quantum Materials Database"}, "values": {"mean_charges_e": {"Sr": 1.34, "Ag": -0.89, "Zn": -0.45}, "mean_basin_volumes_Å3": {"Sr": 20.5, "Ag": 29.4, "Zn": 24.0}}, "ground_state": {"method": "r²SCAN", "program": "our DFT code", "energy_above_hull_meV_per_atom": 11, "magnetic_order": "none"}, "run_times": {"this_property": ["Our DFT code, r²SCAN single point with Bader charges (6 atoms, 720 k-points): 50 s on 4 vCPUs (AMD EPYC)."]}}